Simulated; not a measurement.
{"formula": "C10H12N6O2", "space_group": "P2_1/c", "property": "spin–orbit splittings at the band edges", "method": {"name": "r²SCAN with spin–orbit coupling", "program": "dft", "known_error": "In our tests on 11 semiconductors with no atom heavier than tellurium, r²SCAN's split-off energies were typically 5% under the measured ones (in Carrier and Wei, arXiv:cond-mat/0403409), while its gaps are usually too narrow, and its spin splittings have had only one test against measurement (Sakano et al., arXiv:1205.3005)."}, "notes": ["The bands, and so the gap, were made self-consistent with spin–orbit coupling, with no atom moved.", "The crystal has an inversion, which with time reversal keeps every level twofold, so no band's spins are split.", "Coordinates of k are in the reciprocal axes of the conventional cell.", "The remaining notes are on the crystal's structure and ground state.", "In a crystal of molecules, the gap in r²SCAN+rVV10 was typically 35 to 45% narrower than by G₀W₀ in our tests."], "caution": "The crystal's structure or ground state is in some doubt; see the notes after the results.", "values": {"r²SCAN_gap_without_the_coupling_eV": 3.61, "r²SCAN_gap_with_the_coupling_eV": 3.61, "valence_top_at": "Γ", "conduction_bottom_at": "near k = (0.47, 0, −0.47)", "valence_spin_splitting_meV": 0, "valence_spin_splitting_coefficient_α_eV_Å": 0, "conduction_spin_splitting_meV": 0, "conduction_spin_splitting_coefficient_α_eV_Å": 0}, "structure": {"cell": {"a": 3.45, "b": 15.65, "c": 10.023, "beta": 100.73}, "sites": [["C", "4e", 0.0575, 0.1532, 0.2216], ["C", "4e", 0.3056, 0.2306, 0.3955], ["C", "4e", 0.3903, 0.0733, 0.4273], ["C", "4e", 0.3839, 0.0718, 0.5656], ["C", "4e", 0.5067, 0.0023, 0.3616], ["H", "4e", -0.1427, 0.0484, 0.9342], ["H", "4e", 0.0241, 0.5977, 0.3416], ["H", "4e", 0.0917, 0.111, 0.8586], ["H", "4e", 0.2849, 0.1268, 0.6157], ["H", "4e", 0.5227, 0.0047, 0.2549], ["H", "4e", 0.4657, 0.2486, 0.4949], ["O", "4e", 0.1134, 0.057, 0.9104], ["N", "4e", 0.0261, 0.7328, 0.3114], ["N", "4e", 0.134, 0.2181, 0.7994], ["N", "4e", 0.2654, 0.1481, 0.3516]], "relaxed_in": "r²SCAN+rVV10", "starting_structure": "a measured one from the Crystallography Open Database"}, "ground_state": {"method": "r²SCAN+rVV10", "program": "dft", "energy_above_hull_meV_per_atom": 233, "magnetic_order": "none"}, "notes_on_the_results": {"notes": ["Without the coupling, neither edge is a threefold level that lies clear of the other bands, so no split-off energy is given.", "The remaining notes are on the crystal's structure and ground state.", "The crystal's relaxation moved far from the starting structure.", "Its cell's a ends 7% shorter than in the measured structure from which it began. The calculation leaves out thermal and zero-point expansion."]}, "run_times": {"this_property": ["r²SCAN single point, 2 runs (60 atoms): 5 s (20 k-points) and 14 s (80 k-points) on 16 vCPUs (AMD EPYC).", "r²SCAN single point with band energies, 2 runs (60 atoms, 20 k-points): 6 s (bands at 10 k-points) and 12 s (bands at 40 k-points) on 16 vCPUs (AMD EPYC).", "r²SCAN+SOC single point with band energies (60 atoms, 20 k-points, with a search for the band edges over many further k-points): 19 s on 16 vCPUs (AMD EPYC).", "Together these used 15 vCPU-minutes."]}}